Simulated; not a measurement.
{"formula": "Nb5Ru6Cu", "space_group": "Immm", "property": "relaxed structure and formation energy", "method": {"name": "r²SCAN", "program": "dft", "known_error": "On alloys and other crystals with few anions or none in our tests, it missed measured formation enthalpies by 0.05 eV per atom and volumes by 1.5% on average. Its competing phases and elements may have used any of our builds. Put on one zero, their energies agreed within 0.13 meV per atom in nine of ten, but about one magnetic run in fifty ended in another state."}, "notes": ["A learned potential took the relaxation's first steps, and DFT finished it. No distortion of lower symmetry was looked for, except any that an order of spins or orbitals brings, so the crystal may be unstable against one.", "In our tests the cohesive energies of 22 transition metals missed by 0.4 eV per atom on average, and a compound carries its elements' errors in proportion.", "The states at the Fermi level are averaged over about 0.1 eV.", "A label such as Nb1 counts that element's sites, in the structure's order.", "The formation energy is relative to bcc Nb, hcp Ru and fcc Cu.", "Our list of phases has no other structure of this formula, so none was compared."], "values": {"formation_energy_eV_per_atom": -0.253, "energy_above_hull_meV_per_atom": 35, "cohesive_energy_eV_per_atom": 6.41, "band_gap_eV": 0.0, "states_at_fermi_level_per_eV_per_atom": 0.63, "unenhanced_sommerfeld_coefficient_mJ_per_K2_per_mol_of_atoms": 1.49, "density_g_per_cm3": 10.3, "volume_Å3_per_atom": 15.24, "magnetic_order": "none", "dimensions_of_bonding": 3, "is_polar": false, "nearest_neighbours_Å": {"Nb–Ru": 2.62, "Ru–Cu": 2.7}, "neighbours": {"Nb1": "8 Ru (4 at 2.71 and 4 at 2.73 Å), 4 Nb at 3.09 Å and 2 Cu at 3.14 Å", "Nb2": "8 Ru (2 at 2.62, 4 at 2.71 and 2 at 2.76 Å), 2 Cu at 3.04 Å and 4 Nb (2 at 3.14 and 2 at 3.22 Å)", "Nb3": "8 Ru (2 at 2.67, 2 at 2.70 and 4 at 2.71 Å) and 6 Nb (2 at 3.09, 2 at 3.14 and 2 at 3.22 Å)", "Ru1": "6 Nb (2 at 2.62, 2 at 2.67 and 2 at 2.71 Å), 2 Cu at 2.70 Å and 6 Ru (1 at 3.13, 4 at 3.14 and 1 at 3.15 Å)", "Ru2": "7 Nb at 2.70 to 2.76 Å, 1 Cu at 2.73 Å and 6 Ru (2 at 3.06 and 4 at 3.14 Å)", "Cu": "8 Ru (4 at 2.70 and 4 at 2.73 Å) and 6 Nb (4 at 3.04 and 2 at 3.14 Å)"}, "lowest_mixture_of_other_formulas": [{"formula": "Nb3Ru4Cu", "space_group": "I4/mmm", "share_of_atoms": 0.667, "formation_energy_eV_per_atom": -0.277, "structure_is_by_analogy": true}, {"formula": "NbRu", "space_group": "Immm", "share_of_atoms": 0.333, "formation_energy_eV_per_atom": -0.309, "structure_is_by_analogy": true}], "energy_above_that_mixture_meV_per_atom": 35}, "structure": {"cell": {"a": 4.412, "b": 6.278, "c": 13.205}, "sites": [["Nb", "2a", 0, 0, 0], ["Nb", "4i", 0, 0, 0.3413], ["Nb", "4j", 0.5, 0, 0.1636], ["Ru", "4h", 0, 0.2493, 0.5], ["Ru", "8l", 0, 0.2502, 0.1695], ["Cu", "2d", 0.5, 0, 0.5]], "relaxed_in": "r²SCAN", "before_relaxation": {"source": "a calculated one from the Alexandria database", "space_group": "Immm", "cell": {"a": 4.449, "b": 6.348, "c": 13.315}, "sites": [["Nb", "2a", 0, 0, 0], ["Nb", "4i", 0, 0, 0.3409], ["Nb", "4j", 0.5, 0, 0.1632], ["Ru", "4h", 0, 0.2494, 0.5], ["Ru", "8l", 0, 0.2505, 0.1699], ["Cu", "2d", 0.5, 0, 0.5]]}}, "notes_on_the_results": {"notes": ["The hull is built from a list of measured and predicted phases of these elements, in the same method. Most of those were relaxed by a learned potential and then loosely by DFT, which in a few left the potential's cell as it was. Where a further search of such a phase's structure and magnetic order ended lower and lowers the hull, that result counts.", "No lower state came from starting with parallel or opposed spins. The first, coarse run had moments, which died in the relaxation."]}, "run_times": {"relaxation_and_ground_state": ["The learned potential PET-MAD, first guess at the structure, which DFT may not use (12 atoms): 15 s on 4 vCPUs (AMD EPYC).", "r²SCAN single point, 9 runs (12 atoms): from 22 s (200 k-points, light settings) to 71 s (200 k-points, spin-polarised, light settings) on 4 vCPUs (Intel Xeon), summing to 6.2 min.", "r²SCAN single point, 3 runs (spin-polarised, light settings): from 13 s (12 atoms, 200 k-points) to 58 s (24 atoms, 96 k-points) on 16 vCPUs, summing to 84 s.", "r²SCAN relaxation, 3 runs (12 atoms): from 11 s (480 k-points, 5 steps) to 21 s (192 k-points, spin-polarised, 6 steps) on 16 vCPUs (AMD EPYC), summing to 50 s.", "r²SCAN single point with band energies (12 atoms, 243 k-points, bands at 220 k-points): 17 s on 16 vCPUs (Intel Xeon).", "Together these used 66 vCPU-minutes."]}}